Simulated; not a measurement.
{"formula": "Li2HfF6", "space_group": "P-31m", "property": "phonon spectrum", "method": {"name": "harmonic phonons by finite displacements in r²SCAN", "program": "The DFT code for the forces and phonopy 4.13 for the interpolation, with our own scripts for the force constants and sums", "known_error": "In our tests of r²SCAN on insulators without moments, the highest optical frequency at Γ, without any longitudinal shift, was typically 1.3% from the measured one (91 crystals) and the entropy at 298 K 1.2% (62), with nine in ten within about 6 and 4%, but one soft polar mode was 30% too low."}, "notes": ["The force constants are from frozen waves at 13 distinct wavevectors, on a superlattice that is at least 18 Å across.", "The LO–TO splitting is from Born charges and ε∞ found by perturbation theory with r²SCAN.", "The optical frequencies at Γ are without the shift of the longitudinal modes.", "The sums over the modes are given whether or not the crystal survives to each temperature, and leave out anharmonicity and thermal expansion.", "An instability between the calculated wavevectors could be missed, as could a weak one to a uniform strain.", "The Debye temperature is that of a Debye spectrum with the same mean frequency, and can lie far from the usual one, which rests on the sound waves.", "The dispersion's lines are in the reciprocal axes of the conventional cell, and run from Γ up to the wave that doubles the primitive cell. A point with * is interpolated, which is least sure for the lowest branches, and can make a real mode imaginary. At ζ = 0 the longitudinal modes have their shift for that direction.", "The values leave out spin–orbit coupling.", "The remaining notes are on the crystal's structure and ground state.", "The gap of a halide in r²SCAN is typically 25 to 35% too narrow, by our tests."], "caution": "The crystal's structure or ground state is in some doubt; see the notes after the results.", "values": {"has_imaginary_modes": false, "highest_frequency_cm-1": 607, "optical_frequencies_at_gamma_cm-1": [157, 169, 169, 171, 171, 208, 238, 238, 258, 258, 272, 284, 306, 320, 320, 349, 396, 396, 440, 440, 469, 498, 498, 591], "highest_longitudinal_frequency_at_gamma_cm-1": 607, "frequencies_at_zone_boundary_cm-1": {"L": [67, 94, 102, 141, 166, 167, 171, 175, 183, 207, 230, 245, 251, 277, 300, 307, 332, 348, 361, 390, 424, 441, 474, 482, 531, 532, 590], "M": [74, 95, 99, 141, 150, 159, 173, 198, 207, 213, 242, 248, 249, 261, 302, 308, 312, 333, 348, 396, 431, 445, 469, 505, 529, 561, 599], "A": [84, 84, 125, 136, 136, 149, 149, 212, 212, 225, 236, 253, 260, 282, 282, 286, 328, 328, 385, 385, 466, 466, 468, 483, 483, 578, 606]}, "dispersion_cm-1": {"(ζ, 0, 0)": {"ζ = 0": [0, 0, 0, 157, 169, 171, 171, 192, 208, 238, 240, 258, 258, 272, 284, 306, 320, 349, 388, 396, 396, 440, 469, 498, 498, 591, 599], "ζ = 1/4": [48, 62, 78, 152, 158, 169, 179, 195, 206, 225, 231, 243, 251, 281, 293, 303, 315, 344, 361, 398, 422, 447, 466, 500, 510, 579, 600], "ζ = 1/2": [74, 95, 99, 141, 150, 159, 173, 198, 207, 213, 242, 248, 249, 261, 302, 308, 312, 333, 348, 396, 431, 445, 469, 505, 529, 561, 599]}, "(ζ, ζ, 0)": {"ζ = 0": [0, 0, 0, 157, 169, 171, 171, 192, 208, 238, 240, 258, 258, 272, 284, 306, 320, 349, 388, 396, 396, 440, 469, 498, 498, 591, 599], "ζ = 1/3*": [88, 88, 102, 137, 141, 141, 181, 188, 226, 226, 239, 239, 270, 270, 282, 305, 317, 317, 368, 368, 420, 465, 465, 507, 547, 547, 602], "ζ = 1/2": [74, 95, 99, 141, 150, 159, 173, 198, 207, 213, 242, 248, 249, 261, 302, 308, 312, 333, 348, 396, 431, 445, 469, 505, 529, 561, 599]}, "(0, 0, ζ)": {"ζ = 0": [0, 0, 0, 169, 169, 171, 171, 198, 208, 238, 238, 258, 258, 272, 284, 306, 320, 320, 396, 396, 440, 440, 447, 498, 498, 591, 607], "ζ = 1/4": [55, 55, 84, 152, 152, 164, 164, 209, 219, 220, 220, 266, 275, 275, 285, 287, 324, 324, 389, 389, 452, 452, 458, 493, 493, 584, 607], "ζ = 1/2": [84, 84, 125, 136, 136, 149, 149, 212, 212, 225, 236, 253, 260, 282, 282, 286, 328, 328, 385, 385, 466, 466, 468, 483, 483, 578, 606]}}, "density_of_states": {"bin_width_cm-1": 40, "percent_of_modes": [0, 4, 6, 9, 11, 10, 10, 11, 6, 6, 4, 8, 6, 3, 5, 1]}, "mean_frequency_cm-1": 297, "mean_frequency_by_element_cm-1": {"Li": 355, "Hf": 157, "F": 301}, "debye_temperature_of_the_mean_frequency_K": 570, "widest_gap_cm-1": 7, "branch_groups": [{"branches": 3, "range_cm-1": [0, 125], "kinetic_energy_percent": {"Hf": 73, "F": 25}}, {"branches": 20, "range_cm-1": [132, 474], "kinetic_energy_percent": {"F": 70, "Li": 27}}, {"branches": 4, "range_cm-1": [481, 607], "kinetic_energy_percent": {"F": 80, "Li": 14}}], "zero_point_energy_meV_per_atom": 55.3, "vibrational_free_energy_meV_per_atom": {"50 K": 55, "100 K": 53, "200 K": 43, "298 K": 24, "600 K": -71, "1000 K": -255}, "vibrational_entropy_J_per_K_mol_atoms": {"50 K": 1.4, "100 K": 5.3, "200 K": 14.4, "298 K": 22.0, "600 K": 37.7, "1000 K": 50.0}, "isochoric_heat_capacity_J_per_K_mol_atoms": {"50 K": 3.1, "100 K": 9.1, "200 K": 17.1, "298 K": 20.6, "600 K": 23.7, "1000 K": 24.5}, "isochoric_specific_heat_at_298_K_J_per_g_K": 0.605, "mean_on_site_force_constant_N_per_m": {"Li": 54, "Hf": 486, "F": 126}, "rms_displacement_along_one_axis_at_298_K_Å": {"Li": 0.119, "Hf": 0.075, "F": 0.103}, "rms_displacement_along_one_axis_at_0_K_Å": {"Li": 0.087, "Hf": 0.031, "F": 0.062}, "rms_displacement_by_axis_at_298_K_Å": {"Li": {"c": 0.126, "perpendicular to c": 0.115}, "Hf": {"c": 0.068, "perpendicular to c": 0.078}, "F": {"c": 0.103, "perpendicular to c": 0.102}}}, "structure": {"cell": {"a": 4.942, "c": 4.62}, "sites": [["Li", "2c", "1/3", "2/3", 0], ["Hf", "1b", 0, 0, 0.5], ["F", "6k", 0.3293, 0, 0.2442]], "relaxed_in": "r²SCAN", "starting_structure": "a measured one from the Crystallography Open Database"}, "ground_state": {"method": "r²SCAN", "program": "dft", "energy_above_hull_meV_per_atom": 0, "magnetic_order": "none"}, "notes_on_the_results": {"notes": ["The zone's boundary is listed only where a wave doubles the cell. The softest mode there has 80% of its kinetic energy on Hf and 15% on F, and moves the atoms mostly perpendicular to c. Hf moves furthest.", "The remaining notes are on the crystal's structure and ground state.", "Learned potentials relaxed some other structures of this formula and put them higher, and DFT didn't calculate them, so one may still be lower."]}, "run_times": {"this_property": ["r²SCAN single point, 9 runs (9 atoms, 192 k-points): 7 to 18 s each on 4 vCPUs (AMD EPYC), summing to 2.2 min.", "r²SCAN single point, 92 runs: from 7 s (18 atoms, 96 k-points) to 24 s (36 atoms, 48 k-points) on 16 vCPUs (AMD EPYC), summing to 26 min.", "r²SCAN DFPT permittivity and Born charges with their ground state (9 atoms, 5×5×5 k-mesh, further k-points of its own for the field's response): 11 s on 4 vCPUs (AMD EPYC).", "phonopy, phonon spectrum and thermal properties from given force constants (9 atoms): 4 s on 4 vCPUs (AMD EPYC).", "phonopy, phonon density of states from given force constants (9 atoms): 3 s on 4 vCPUs (AMD EPYC).", "phonopy, phonon dispersion from given force constants (9 atoms): 2 s on 4 vCPUs (AMD EPYC).", "Together these used 7.0 vCPU-hours."]}}